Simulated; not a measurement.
{"property": "adsorption energy", "adsorbate": "SiHMe3", "adsorbate_name": "trimethylsilane", "adsorbate_formula": "C3H10Si", "surface": "bare MgO(100)", "series": ["Adsorption of trimethylsilyl compounds, Me3SiX, on bare MgO(100), changing the group X", "Adsorption of the methylsilanes on bare MgO(100), changing the number of methyl groups", "Adsorption of SiHMe3 on bare oxides, changing the oxide"], "definition": "The energy of the slab with one adsorbate, less those of the relaxed clean slab and the free adsorbate, so that a negative one means binding. It has no zero-point, thermal or spin–orbit term.", "method": "Plane-wave PAW DFT, with a dipole correction and Gaussian smearing of 0.01 eV, extrapolated to none. r²SCAN+rVV10 relaxed the slabs at a cutoff of 570 eV with the Γ point. rev-vdW-DF2, RPBE-D3, HSE06-D3 and ωB97M-V are self-consistent single points on those structures, at 510 eV (570 for ωB97M-V). D3 is the dftd3 library's, with zero damping for RPBE and Becke–Johnson damping for HSE06. The free adsorbate is in a box, at Γ, relaxed from a conformer that the learned potential OrbMol chose. The DFT code's cutoffs are the middle of a smooth edge, and its single points have its search for lower electronic states. The slab's runs have no spin, and that with the adsorbate was tested for a magnetic state.", "slab": "The slab was cut from the bulk crystal, with 3 planes, of which the lowest is held. Its back is bare and relaxed. Its cell has 48 Mg and 48 O, and one adsorbate on one side, which is 0.71 per nm².", "search": "The learned potential PET-MAD with D3 and another learned potential proposed poses from 240 starts and 48 further moves. DFT took a few steps in 10 trials, and went on to relax 4. The search was for the whole molecule, and didn't look for its reactions, whose products may lie much lower. Starts were put in contact, so a barrier may lie between the gas and a structure here.", "known_errors": "Against 25 measured energies of small molecules on bare MgO, TiO₂ and ZnO, r²SCAN+rVV10 passed our check. It missed them by 0.12 eV on average (20% of their mean), always binding too strongly, and changes between like cases by 0.08 eV (23%). The other methods' errors in the energies were 9% in rev-vdW-DF2, 17% in RPBE-D3, 24% in HSE06-D3 and 19% in ωB97M-V. None of those adsorbates had Si, so this case counts as unchecked. In 76 adsorptions of molecules on silicon and, less often, its oxide and nitride, mostly weak ones, the mean differences from our values corrected to CCSD(T) were 8% (0.05 eV) for r²SCAN+rVV10, 10% for rev-vdW-DF2, 12% for ωB97M-V, 15% for RPBE-D3 and 17% for HSE06-D3. In 70 random cases, two searches that were at least as thorough as this one differed by over 0.05 eV in five (by up to 1.2 eV, or about 50%), and in a sixth only one of them found a minimum with the molecule whole. So a lower structure is missed in a few per cent or more. In 25 cases, 1.3 to 2 times the area moved the energy by 0.02 eV on average (1%), and 0.19 at most. In 27 cases on nine crystalline faces, a slab half as thick again moved it by 0.01 eV on average (1%) and 0.08 at most, but on rutile TiO₂(110) the thickness moved it by up to 0.3 eV (12%).", "adsorption_energy_eV": {"r²SCAN+rVV10": -0.48, "rev-vdW-DF2": -0.36, "RPBE-D3": -0.65, "HSE06-D3": -0.7, "ωB97M-V": -0.51}, "agreement": "The 5 functionals agree on the sign. They span 0.34 eV, or 71% of r²SCAN+rVV10's value.", "in_r²SCAN+rVV10": {"geometry": {"about": "A bond here is a distance within 0.4 Å of the sum of two covalent radii, or 0.3 Å with H, and a partial one within about 0.7 Å.", "binding": "Its H is near enough to the surface's Mg for a long or partial bond.", "bonds_to_the_surface": {"adsorbate H (which had bonds to 1 Si) to surface Mg (which had bonds to 5 O)": {"ang": [2.19], "bond_index_ICOBI": [0.02]}}, "height_of_its_lowest_C_over_the_outermost_Mg_and_O_ang": 3.14, "largest_move_in_the_slab_but_for_H_ang": {"Mg": 0.03}, "shortest_distance_to_its_periodic_images_ang": 7.85}, "parts_of_the_energy_eV": {"straining_the_slab": 0.01, "straining_the_adsorbate": 0.04, "joining_the_two_in_those_shapes": -0.53}, "rVV10's_term_within_the_whole_eV": -0.27, "bader_charges_e": {"net_on_the_adsorbate's_atoms": -0.05, "at_its_closest_bonds_before_and_after": {"adsorbate H (which had bonds to 1 Si)": [-0.72, -0.75], "surface Mg (which had bonds to 5 O)": [1.74, 1.74]}}, "dipole_of_the_free_adsorbate_debye": 0.62, "shift_of_the_vacuum_level_on_adsorption_eV": -0.25, "other_relaxed_structures": [{"binding": "No atom of it is within bonding distance of the surface, and it has no ordinary hydrogen bond.", "energy_from_the_same_zero_eV": -0.4}, {"binding": "Its Si is bonded to 1 O of the surface; 1 of its H is bonded to 1 Mg of the surface; 1 of its C is bonded to 1 Mg of the surface.", "closest_bonds": ["adsorbate Si (which had bonds to 3 C and 1 H) to surface O (which had bonds to 5 Mg), 1.74 Å", "adsorbate H (which had bonds to 1 Si) to surface Mg (which had bonds to 5 O), 1.89 Å"], "energy_from_the_same_zero_eV": 0.05}], "structure": {"about": "In Å, from the slab's nearest atom, with z along the outward normal.", "cell_ang": [[11.866, 0.0, 0.0], [0.0, 11.866, 0.0], [0.0, 0.0, 25.0]], "adsorbate": ["Si -0.78 0.78 3.26", "H -0.04 0.04 2.19", "C -0.41 2.61 3.13", "H 0.64 2.78 2.91", "H -0.63 3.11 4.08", "H -1.01 3.10 2.36", "C -0.12 0.11 4.87", "H 0.96 0.28 4.95", "H -0.29 -0.97 4.95", "H -0.60 0.59 5.72", "C -2.61 0.41 3.13", "H -2.79 -0.64 2.90", "H -3.12 0.63 4.07", "H -3.11 1.02 2.36"], "nearest_atoms_of_the_slab": ["Mg 0.00 0.00 0.00", "Mg -2.97 0.00 -0.03", "Mg 0.00 2.97 -0.03", "O -4.45 1.49 0.01", "O -1.49 4.45 0.01", "O -1.49 1.49 0.00", "O -1.49 -1.49 0.00", "O 1.49 1.49 0.00", "O 1.49 -1.49 0.00", "Mg -2.97 2.97 -0.05", "O -4.45 -1.48 0.01", "O 1.48 4.45 0.01", "Mg 0.00 -2.96 -0.04", "Mg 2.96 0.00 -0.04", "Mg -2.97 -2.97 -0.04", "Mg 2.97 2.97 -0.04", "Mg -5.93 0.00 -0.04", "Mg 0.00 5.94 -0.04"]}}, "orbital_levels_from_the_vacuum_eV": {"about": "A thin slab's edges differ from a thick crystal's, and may be those of either face. An empty level within 1.2 eV of the vacuum is left out.", "r²SCAN+rVV10": {"clean_slab_over_the_whole_zone": {"highest_filled": -5.45, "lowest_empty": -1.36}, "free_adsorbate": {"highest_filled": -7.49}, "with_the_adsorbate_on_the_mesh": {"highest_filled": -5.19, "shares_of_those_on_the_adsorbate": [0.0]}}, "HSE06": {"clean_slab_over_the_whole_zone": {"highest_filled": -6.1, "lowest_empty": -1.22}, "free_adsorbate": {"highest_filled": -8.15}, "with_the_adsorbate_on_the_mesh": {"highest_filled": -5.87, "shares_of_those_on_the_adsorbate": [0.0]}}}, "runs_below": "They are those on the slab with its adsorbate, and any that ran out of memory. The references' had like inputs, and are left out with their warnings. The first steps were stopped after six on purpose, which the DFT code can call a failure.", "run_times": ["relaxations with a learned potential, and not DFT (110 atoms): 23 s on one shared H100.", "search for poses with the learned potential PET-MAD-S 1.6.0 and D3 (110 atoms): 809 s on 16 vCPUs (Intel Xeon).", "r²SCAN+rVV10 first steps from several poses in the DFT code, 3 runs (110 atoms): 188 to 380 s each on 8 vCPUs (AMD EPYC).", "r²SCAN+rVV10 relaxation, 4 runs (110 atoms): 38 to 208 s each on 8 vCPUs (AMD EPYC).", "r²SCAN+rVV10 single point, 3 runs (110 atoms): 87 to 142 s each on 8 vCPUs (AMD EPYC).", "rev-vdW-DF2 and RPBE single points (110 atoms): 98 s on 8 vCPUs (Intel Xeon).", "HSE06 single point (110 atoms): 421 s on 8 vCPUs (AMD EPYC).", "ωB97M-V single point (110 atoms): 1,096 s on 8 vCPUs (AMD EPYC)."]}